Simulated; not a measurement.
{"formula": "WMoTe2Se2", "space_group": "P-3m1", "property": "orbital make-up of the electronic states", "method": {"name": "r²SCAN+rVV10, with Löwdin's projections of the states", "program": "our DFT code", "known_error": "In our tests on 61 crystals, our DFT code and VASP agreed within 0.05 eV on a centre and 1 point on a share nine times in ten, but another choice of orbitals often changes a share by 10 to 60% of itself, and typically moves a centre by 0.1 eV, or by 0.3 for an early metal's d and 0.7 for a metal's p."}, "notes": ["Our DFT code projects the states on free atoms' orbitals, made orthogonal by Löwdin's method, and our own script averages over energy, so counts and shares are approximate.", "A shell's centre is the mean energy of the middle 80% of its filled states, over all its element's atoms, and its marks are the means around their 10% and 90% points. Its count includes its share of the bonds, so a formally empty shell has one too.", "Energies are from the valence-band top, and states are counted down to −17 eV. A shell may have gaps between its marks, so its centre is a mean and needn't be a level. Weight in a distant band can pull a mark far out, and the centre too.", "The shares of the highest filled and the lowest empty state are means over any states that are degenerate with them. Those within 0.3 eV can differ, since a flatter band nearby can outweigh that state.", "The rest of the states lies in shells that aren't named, such as most elements' outer s, or in no orbital, as between the atoms. Most metals' empty p shells aren't projected on, so their neighbours' counts and shares take in part of that weight.", "These states are calculated without spin–orbit coupling, which would split Se 4p, Te 5p and W 5d.", "The remaining notes are on the crystal's structure and ground state.", "Without spin–orbit coupling, a narrow gap in r²SCAN+rVV10 of a compound of Sb, Te, Hg or Tl can be too wide as well as too narrow."], "values": {"filled_shells": {"W 5d": {"electrons_per_atom": 4.9, "centre_eV": -3.28, "lower_mark_eV": null, "upper_mark_eV": -1.1}, "Mo 4d": {"electrons_per_atom": 5.5, "centre_eV": -2.26, "lower_mark_eV": -6.3, "upper_mark_eV": -0.4}, "Te 5s": {"electrons_per_atom": 1.8, "centre_eV": -11.29, "lower_mark_eV": -12.7, "upper_mark_eV": -6.4}, "Te 5p": {"electrons_per_atom": 4.0, "centre_eV": -3.13, "lower_mark_eV": -5.6, "upper_mark_eV": -0.8}, "Se 4p": {"electrons_per_atom": 4.3, "centre_eV": -3.89, "lower_mark_eV": -6.2, "upper_mark_eV": -1.9}}, "shares_within_0.3_eV_of_the_valence_band_top_percent": {"Mo 4d": 47, "Te 5p": 42, "W 5d": 5, "Se 4p": 2, "the rest": 4}, "shares_within_0.3_eV_of_the_conduction_band_bottom_percent": {"W 5d": 55, "Mo 4d": 20, "Te 5p": 10, "Se 4p": 6, "Te 5s": 1, "the rest": 8}, "shares_of_the_highest_filled_state_percent": {"Mo 4d": 82, "Te 5p": 15, "W 5d": 1, "the rest": 2}, "shares_of_the_lowest_empty_state_percent": {"W 5d": 84, "Se 4p": 5, "the rest": 11}}, "structure": {"cell": {"a": 3.412, "c": 27.416}, "sites": [["W", "2d", "1/3", "2/3", 0.1181], ["Mo", "2d", "1/3", "2/3", 0.6319], ["Te", "2d", "1/3", "2/3", 0.3009], ["Te", "2d", "1/3", "2/3", 0.4354], ["Se", "2d", "1/3", "2/3", 0.8225], ["Se", "2d", "1/3", "2/3", 0.9412]], "relaxed_in": "r²SCAN+rVV10", "starting_structure": "a calculated one from the Alexandria database"}, "ground_state": {"method": "r²SCAN+rVV10", "program": "our DFT code", "energy_above_hull_meV_per_atom": 35, "magnetic_order": "none"}, "notes_on_the_results": {"notes": ["Part of W 5d lies far down, among the s bands, which pull its lower mark down to −8.0 eV, so that isn't given as a value."]}, "run_times": {"this_property": ["Our DFT code, r²SCAN+rVV10 single point with density of states (12 atoms, 300 k-points, 1,083-point k-mesh for the density of states): 30 s on 16 vCPUs (AMD EPYC)."]}}